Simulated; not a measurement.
{"formula": "Zr2VFe3", "space_group": "R-3m", "property": "surface energy and work function", "of": {"face": "(1 0 -1 1)", "termination": "half a plane of Fe, with Zr at 0.52 Å beneath it as cut"}, "method": {"name": "r²SCAN on a slab", "program": "dft", "known_error": "In our r²SCAN tests on four faces of Fe and Ni, work functions were 0.25 to 1.0 eV too low, and Fe's mean surface energy matched measurement; other magnets' are untested."}, "notes": ["The slab was started in the crystal's magnetic order, and no other was tried at the face.", "The surface stress is rough: in our test on one face of a metal, it went from 0.8 to 1.9 N/m with the mesh and the thickness.", "The moments are sizes, for each element's outermost atoms, however deep those lie. Each is within a sphere whose radius is about 0.4 of its atom's shortest bond, so a change in that bond at the face changes the value by that alone.", "The cut leaves half of one plane on each side, and a face that ends in a whole plane can have very different values.", "The cut breaks 31.5 Zr–Fe (2.96 to 2.97 Å), 13.5 Zr–Zr (3.07 to 3.12 Å), 9.0 Fe–Fe (2.55 Å), 9.0 Zr–V (2.99 Å) and 4.5 V–Fe (2.52 Å) bonds per nm², for the two new faces together.", "The slab is bare and stoichiometric. A learned potential (PET-OMat) chose its cut and starting positions, from which r²SCAN relaxed it. A reconstruction may have been missed, and no other thickness was tried.", "The remaining notes are on the crystal's structure and ground state.", "r²SCAN puts the magnetic metals Cr, Fe and Co too low in energy beside many of their compounds, so one that has been made can seem unstable, most of all where that element is among its competing phases.", "r²SCAN can give a metal moments that are too large, or that the real one lacks, and can choose the wrong order."], "values": {"surface_energy_J_per_m2": 2.49, "work_function_eV": 3.07, "tensile_surface_stress_averaged_over_directions_N_per_m": 2.4, "outer_atoms_move_out_from_slab_middle_A": {"Fe": -0.26}, "moment_within_spheres_of_topmost_atoms_μB": {"Fe": 2.59, "Zr": 0.6, "V": {"least": 1.42, "greatest": 1.73}}, "their_moment_within_spheres_in_the_crystal_μB": {"Fe": 2.44, "Zr": 0.41, "V": 1.37}}, "structure": {"cell": {"a": 5.097, "c": 12.295}, "sites": [["Zr", "6c", 0, 0, 0.3753], ["V", "3a", 0, 0, 0], ["Fe", "9d", 0.5, 0, 0.5]], "relaxed_in": "r²SCAN", "starting_structure": "a guess, made by putting other elements into another crystal's structure, and relaxing or resizing it with learned potentials", "slab": {"atoms": 36, "thickness_A": 12.5, "surface_cell": {"a": 5.1, "b": 8.71, "gamma": 90.0}}}, "ground_state": {"method": "r²SCAN", "program": "dft", "energy_above_hull_meV_per_atom": 5, "magnetic_order": "ferrimagnetic"}, "notes_on_the_results": {"notes": ["Another cut of this face gives 2.37 J/m², as the mean of its two sides."]}, "run_times": {"this_property": ["The learned potential PET-OMat, first guess at the structure, which DFT may not use (6 atoms): 9 s on 4 vCPUs (AMD EPYC).", "The learned potential PET-OMat, screening and relaxations of candidate slabs, 4 runs (at most 96 atoms): from 33 s (1 face) to 3.3 min (12 faces) on 16 vCPUs, summing to 5.6 min.", "r²SCAN relaxation in a fixed cell, 5 runs (spin-polarised, cell with vacuum): from 33 s (18 atoms, 64 k-points, 6 steps) to 5.3 min (36 atoms, 32 k-points, 7 steps) on 16 vCPUs, summing to 12 min.", "r²SCAN single point, 10 runs (spin-polarised): from 33 s (6 atoms, 1,936 k-points) to 5.4 min (36 atoms, 66 k-points, cell with vacuum) on 16 vCPUs, summing to 18 min.", "Together these used 9.4 vCPU-hours.", "These runs were for 5 cuts of its faces together."]}}